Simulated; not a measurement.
{"formula": "Y2CoPt3Si4", "space_group": "P-4m2", "property": "Bader charges", "method": {"name": "r²SCAN, with Bader's analysis of the density", "program": "our DFT code", "known_error": "In our tests on over 100 crystals, our DFT code's and VASP's mean charges of an element differed by 0.01 e in the median, and by about 0.3 e at most, in perchlorates, where our DFT code's match a calculation with all the electrons."}, "notes": ["Sites are numbered by element in the order of the structure's list, and are given only where an element's atoms differ by 0.05 e or more.", "A Bader charge is not an oxidation state: in a salt it's usually smaller, and in an alloy it also counts how the atoms share the space.", "Our own script averages the atoms' charges, and gives any maximum of the density on a bond between two like atoms of a non-metal or metalloid to those atoms.", "Electrons between the atoms, as in an electride, count as an atom's unless the density has a maximum there.", "The values leave out spin–orbit coupling.", "The remaining notes are on the crystal's structure and ground state.", "r²SCAN can give a metal moments that are too large, or that the real one lacks, and can choose the wrong order."], "values": {"mean_charges_e": {"Y": 1.8, "Co": -0.23, "Pt": -2.22, "Si": 0.82}, "charges_of_unlike_sites_e": {"Pt1": -1.87, "Pt2": -2.39, "Si1": 1.14, "Si2": 1.14, "Si3": 0.5}, "mean_basin_volumes_Å3": {"Y": 14.7, "Co": 14.1, "Pt": 24.9, "Si": 12.1}}, "structure": {"cell": {"a": 4.1, "c": 9.901}, "sites": [["Y", "2g", 0, 0.5, 0.2455], ["Co", "1a", 0, 0, 0], ["Pt", "1b", 0.5, 0.5, 0], ["Pt", "2g", 0, 0.5, 0.6288], ["Si", "1c", 0.5, 0.5, 0.5], ["Si", "1d", 0, 0, 0.5], ["Si", "2g", 0, 0.5, 0.8731]], "relaxed_in": "r²SCAN", "starting_structure": "a calculated one from the Alexandria database"}, "ground_state": {"method": "r²SCAN", "program": "our DFT code", "energy_above_hull_meV_per_atom": 0, "magnetic_order": "antiferromagnetic"}, "run_times": {"this_property": ["Our DFT code, r²SCAN single point with Bader charges (20 atoms, 294 k-points, spin-polarised): 95 s on 16 vCPUs (AMD EPYC)."]}}